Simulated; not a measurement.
{"material": "amorphous Ga₀.₈In₀.₂O₁.₂₉N₀.₁₄ on 4H-SiC", "family": "amorphous insulators on GaN and silicon carbide", "design": {"channel": "4H-SiC", "host": "Ga", "guest": "In", "share": 0.2, "nitrogen": 0.1}, "what": "one cell of amorphous Ga₀.₈In₀.₂O₁.₂₉N₀.₁₄", "formula": "Ga41In10N7O66", "method": "Quenched from the melt with the learned potential PET-MAD, which also gave the vibrations, and relaxed with its cell in r²SCAN (our DFT code). The gap with vibrations is from one snapshot, so its difference from the gap at rest is noisy. A gap is at Γ. It passes over one filled level for every 20 anions, and up to as many empty ones that are spread over fewer than ten atoms. The optical permittivity is from r²SCAN in VASP.", "check_against_measurements": {"summary": "Barriers for holes were compared with 18 photoemission values from three groups, mostly of simple oxides on GaN. A change of insulator within one group's values was 0.63 eV off, against 1.03 eV for predicting no change, but among the metal oxides alone it was hardly better than predicting no change. Barriers for electrons failed the same check (1.6 eV off, no better than no change), and oxynitrides, the interface's own dipole and the other properties are unchecked.", "properties": {"barrier for holes": {"bar": "missed, with an error in a change of 0.63 eV, where 0.5 was allowed and predicting no change gives 1.03", "least_change_taken_as_resolved": "0.65 eV"}}, "failed": {"barrier for electrons": "an error in a change of 1.63 eV, against a bar of 0.50 and 1.60 for predicting no change"}}, "known_limit": "Against 12 measured cases on GaN and SiC, ten of this method's conduction edges were within about 0.8 eV, as often high as low. MgO's was about 3 eV too low, and that of an oxide of Al and Ti 1.5 eV too high. So a change in the barrier for electrons between insulators was no better than predicting none.", "caveats": ["By our own rule, a cell is partly crystallised if its cations' strongest Bragg peak is over half a perfect crystal's. Glassy ones have 0.15 to 0.4 of it, and some lie between.", "The hybrid's gaps of these glasses can miss those of real films by about 2 eV either way. Silica's is 9.9 eV against a measured 8.9 (Afanas'ev and Stesmans, 2000), and MgO's barriers on GaN are 2.3 eV for holes and 0.1 for electrons, against a measured 1.2 and 2.8 (Supardan and colleagues, 2019)."], "quench_ps": 14.7, "partly_crystallised": false, "density_g_cm3": 5.556, "optical_permittivity_zz": 3.964, "gap_ev": {"r2scan": 1.929, "hse06": 2.944, "dielectric_dependent_pbe0": 3.689, "dielectric_dependent_pbe0_with_vibrations": 3.385}, "cations": {"Ga": {"anions_around": 4.341, "median_bond_angstrom": 1.888}, "In": {"anions_around": 5.3, "median_bond_angstrom": 2.157}}, "largest_force_left_ev_angstrom": 0.057, "structure_from_learned_potential": {"lattice_angstrom": [[11.596, 0.0, 0.0], [0.0, 11.596, 0.0], [0.0, 0.0, 11.596]], "sites_fractional": [["O", 0.152, 0.8829, 0.3739], ["In", 0.3415, 0.0833, 0.8855], ["N", 0.0895, 0.9629, 0.1177], ["Ga", 0.8612, 0.4388, 0.1458], ["In", 0.9332, 0.7961, 0.7271], ["Ga", 0.5324, 0.8133, 0.2726], ["Ga", 0.9834, 0.8435, 0.1119], ["O", 0.0735, 0.6263, 0.4415], ["O", 0.5751, 0.7396, 0.4979], ["O", 0.1873, 0.165, 0.3257], ["Ga", 0.197, 0.8822, 0.7171], ["Ga", 0.0377, 0.1082, 0.5873], ["In", 0.4215, 0.3433, 0.0719], ["Ga", 0.0325, 0.4864, 0.7285], ["O", 0.9751, 0.4193, 0.4985], ["O", 0.8658, 0.4094, 0.7303], ["Ga", 0.4506, 0.2978, 0.7729], ["O", 0.434, 0.4628, 0.2241], ["Ga", 0.7047, 0.4208, 0.3932], ["O", 0.2437, 0.3753, 0.0771], ["O", 0.3449, 0.813, 0.0771], ["Ga", 0.5491, 0.6174, 0.8954], ["Ga", 0.1211, 0.6843, 0.8873], ["In", 0.3228, 0.8968, 0.4125], ["Ga", 0.7171, 0.0098, 0.1986], ["Ga", 0.6565, 0.262, 0.1836], ["Ga", 0.9222, 0.1755, 0.0881], ["In", 0.0825, 0.3884, 0.9917], ["O", 0.3711, 0.2284, 0.205], ["O", 0.4632, 0.582, 0.0293], ["O", 0.1078, 0.7523, 0.7436], ["O", 0.0795, 0.7318, 0.0297], ["Ga", 0.0687, 0.0433, 0.8497], ["O", 0.7713, 0.8248, 0.6526], ["O", 0.0627, 0.2435, 0.1185], ["O", 0.8021, 0.6379, 0.4451], ["O", 0.0759, 0.9852, 0.68], ["Ga", 0.9366, 0.5716, 0.4987], ["O", 0.2287, 0.6099, 0.1623], ["N", 0.8415, 0.0382, 0.1005], ["N", 0.709, 0.9736, 0.8523], ["O", 0.6902, 0.5259, 0.8817], ["Ga", 0.2907, 0.5057, 0.2663], ["Ga", 0.175, 0.4834, 0.4742], ["Ga", 0.0364, 0.7732, 0.3837], ["Ga", 0.2022, 0.2771, 0.2072], ["O", 0.3056, 0.3563, 0.7969], ["Ga", 0.5591, 0.5353, 0.1546], ["O", 0.5497, 0.9519, 0.6405], ["O", 0.4703, 0.2383, 0.9237], ["O", 0.9635, 0.92, 0.8616], ["O", 0.0521, 0.3345, 0.8157], ["O", 0.8437, 0.8229, 0.0407], ["O", 0.3082, 0.5605, 0.4154], ["O", 0.7563, 0.3103, 0.504], ["Ga", 0.8405, 0.9661, 0.9536], ["O", 0.4113, 0.7505, 0.3574], ["Ga", 0.7824, 0.6889, 0.9847], ["Ga", 0.2345, 0.9204, 0.0573], ["Ga", 0.4598, 0.0741, 0.5956], ["O", 0.5343, 0.3508, 0.6472], ["O", 0.9473, 0.1413, 0.9176], ["O", 0.8758, 0.3792, 0.9752], ["O", 0.4889, 0.986, 0.9224], ["O", 0.1795, 0.4047, 0.3205], ["O", 0.6302, 0.7387, 0.9828], ["Ga", 0.6981, 0.1652, 0.4552], ["O", 0.426, 0.6065, 0.6079], ["O", 0.921, 0.8416, 0.4723], ["O", 0.7854, 0.5825, 0.1002], ["O", 0.3381, 0.0566, 0.4939], ["O", 0.932, 0.6087, 0.6565], ["O", 0.7613, 0.0638, 0.3482], ["Ga", 0.068, 0.6282, 0.1577], ["O", 0.8541, 0.68, 0.8456], ["O", 0.4111, 0.1475, 0.7239], ["O", 0.0137, 0.4843, 0.134], ["Ga", 0.3258, 0.6645, 0.0426], ["Ga", 0.1813, 0.2851, 0.7271], ["O", 0.3476, 0.3226, 0.4791], ["O", 0.6831, 0.8588, 0.2489], ["Ga", 0.5848, 0.8657, 0.8941], ["O", 0.5962, 0.6527, 0.2544], ["O", 0.3073, 0.8529, 0.6083], ["N", 0.9682, 0.7336, 0.2394], ["O", 0.4432, 0.9562, 0.2766], ["In", 0.3037, 0.5333, 0.7436], ["Ga", 0.5492, 0.5081, 0.6542], ["Ga", 0.7042, 0.9692, 0.688], ["O", 0.6228, 0.2897, 0.3392], ["Ga", 0.4341, 0.0826, 0.1743], ["Ga", 0.4577, 0.6171, 0.4421], ["Ga", 0.7178, 0.7109, 0.555], ["Ga", 0.7997, 0.5558, 0.762], ["O", 0.2769, 0.6464, 0.8886], ["N", 0.5975, 0.1133, 0.1358], ["O", 0.6869, 0.5852, 0.6533], ["Ga", 0.5006, 0.3217, 0.4827], ["Ga", 0.7113, 0.3864, 0.957], ["O", 0.549, 0.1673, 0.5044], ["O", 0.9873, 0.0759, 0.4391], ["Ga", 0.8872, 0.3268, 0.5878], ["O", 0.3168, 0.0578, 0.065], ["N", 0.1681, 0.4632, 0.6386], ["O", 0.0628, 0.5399, 0.8759], ["In", 0.4693, 0.787, 0.6401], ["O", 0.8, 0.4853, 0.2917], ["Ga", 0.8932, 0.2698, 0.8339], ["In", 0.6178, 0.1186, 0.9441], ["O", 0.9301, 0.1983, 0.6682], ["O", 0.7661, 0.0533, 0.5673], ["O", 0.1587, 0.2103, 0.5832], ["Ga", 0.2634, 0.1953, 0.4607], ["O", 0.5644, 0.4797, 0.4617], ["O", 0.7222, 0.2524, 0.8675], ["Ga", 0.8567, 0.9819, 0.4529], ["In", 0.7836, 0.6802, 0.2603], ["In", 0.0853, 0.0296, 0.2841], ["O", 0.5173, 0.7508, 0.8034], ["N", 0.6092, 0.3891, 0.0871], ["O", 0.1839, 0.153, 0.8278], ["O", 0.4787, 0.5055, 0.8019], ["O", 0.8191, 0.2802, 0.1702], ["O", 0.213, 0.9357, 0.873]]}, "structure_after_r2scan": {"lattice_angstrom": [[11.737, 0.258, 0.231], [0.258, 11.586, -0.006], [0.231, -0.006, 11.353]], "sites_fractional": [["O", 0.1536, 0.8801, 0.3719], ["In", 0.3385, 0.0886, 0.8887], ["N", 0.0863, 0.97, 0.1174], ["Ga", 0.8637, 0.435, 0.1455], ["In", 0.9318, 0.7949, 0.7066], ["Ga", 0.5344, 0.8082, 0.2742], ["Ga", 0.9704, 0.8621, 0.1189], ["O", 0.0741, 0.619, 0.4329], ["O", 0.5703, 0.7398, 0.4906], ["O", 0.1921, 0.1613, 0.3246], ["Ga", 0.1961, 0.8794, 0.7175], ["Ga", 0.046, 0.1161, 0.5874], ["In", 0.4244, 0.3475, 0.074], ["Ga", 0.0303, 0.4886, 0.729], ["O", 0.9728, 0.4139, 0.4933], ["O", 0.8651, 0.4125, 0.7316], ["Ga", 0.4506, 0.2981, 0.7706], ["O", 0.4301, 0.4649, 0.2266], ["Ga", 0.7051, 0.4139, 0.392], ["O", 0.2451, 0.3732, 0.0756], ["O", 0.3417, 0.8138, 0.0713], ["Ga", 0.5457, 0.6172, 0.8948], ["Ga", 0.1135, 0.6883, 0.8858], ["In", 0.3203, 0.8959, 0.4111], ["Ga", 0.7228, 0.0037, 0.2042], ["Ga", 0.6602, 0.2579, 0.1806], ["Ga", 0.9324, 0.1626, 0.0919], ["In", 0.0852, 0.3901, 0.9928], ["O", 0.3765, 0.2282, 0.2056], ["O", 0.4573, 0.5816, 0.0297], ["O", 0.1067, 0.7528, 0.7371], ["O", 0.0726, 0.7419, 0.0304], ["Ga", 0.07, 0.0437, 0.8489], ["O", 0.76, 0.8188, 0.6486], ["O", 0.0632, 0.2449, 0.1221], ["O", 0.8132, 0.6582, 0.4386], ["O", 0.0913, 0.9965, 0.6798], ["Ga", 0.9356, 0.5668, 0.4862], ["O", 0.2201, 0.6132, 0.1617], ["N", 0.8551, 0.021, 0.106], ["N", 0.7031, 0.9677, 0.8586], ["O", 0.689, 0.5304, 0.881], ["Ga", 0.2841, 0.5091, 0.2651], ["Ga", 0.1778, 0.4804, 0.476], ["Ga", 0.0412, 0.7724, 0.3902], ["Ga", 0.2037, 0.2747, 0.2055], ["O", 0.3051, 0.3583, 0.7993], ["Ga", 0.554, 0.5361, 0.1555], ["O", 0.5461, 0.9489, 0.6437], ["O", 0.4746, 0.2414, 0.923], ["O", 0.9575, 0.9241, 0.8445], ["O", 0.0517, 0.3379, 0.816], ["O", 0.8407, 0.8156, 0.04], ["O", 0.3044, 0.5614, 0.4172], ["O", 0.7577, 0.3041, 0.5047], ["Ga", 0.8367, 0.9546, 0.95], ["O", 0.408, 0.7465, 0.353], ["Ga", 0.778, 0.687, 0.982], ["Ga", 0.2316, 0.9243, 0.0564], ["Ga", 0.4586, 0.0717, 0.5922], ["O", 0.5343, 0.3463, 0.64], ["O", 0.9538, 0.1442, 0.9226], ["O", 0.8745, 0.3851, 0.9763], ["O", 0.4862, 0.9933, 0.9303], ["O", 0.1836, 0.4019, 0.3225], ["O", 0.6242, 0.7368, 0.9904], ["Ga", 0.7035, 0.158, 0.4657], ["O", 0.4244, 0.6076, 0.6079], ["O", 0.9467, 0.847, 0.5095], ["O", 0.7891, 0.5822, 0.1007], ["O", 0.3417, 0.0557, 0.491], ["O", 0.9324, 0.6063, 0.6481], ["O", 0.7703, 0.0509, 0.3574], ["Ga", 0.0597, 0.6368, 0.157], ["O", 0.8458, 0.6857, 0.8357], ["O", 0.4094, 0.1499, 0.7234], ["O", 0.0116, 0.4904, 0.1368], ["Ga", 0.3181, 0.6669, 0.0398], ["Ga", 0.1859, 0.2885, 0.7269], ["O", 0.3515, 0.3206, 0.4773], ["O", 0.6827, 0.8552, 0.253], ["Ga", 0.5778, 0.8653, 0.9046], ["O", 0.5966, 0.6504, 0.2524], ["O", 0.3089, 0.8516, 0.6058], ["N", 0.9636, 0.7484, 0.2472], ["O", 0.4445, 0.9511, 0.2717], ["In", 0.3024, 0.5331, 0.7408], ["Ga", 0.5499, 0.5036, 0.6465], ["Ga", 0.6952, 0.9621, 0.6929], ["O", 0.6231, 0.2897, 0.3399], ["Ga", 0.4374, 0.0796, 0.171], ["Ga", 0.451, 0.6136, 0.4382], ["Ga", 0.7089, 0.7097, 0.549], ["Ga", 0.7964, 0.5611, 0.7547], ["O", 0.2698, 0.6479, 0.8855], ["N", 0.6043, 0.1093, 0.1377], ["O", 0.6868, 0.577, 0.6414], ["Ga", 0.5028, 0.3164, 0.4723], ["Ga", 0.7136, 0.3895, 0.9561], ["O", 0.5516, 0.1592, 0.4996], ["O", 0.988, 0.0789, 0.4436], ["Ga", 0.8843, 0.3281, 0.5879], ["O", 0.311, 0.0609, 0.0724], ["N", 0.1694, 0.4615, 0.6406], ["O", 0.0591, 0.5446, 0.8774], ["In", 0.4682, 0.7858, 0.6417], ["O", 0.8041, 0.4829, 0.2975], ["Ga", 0.8982, 0.2719, 0.8365], ["In", 0.619, 0.1206, 0.9422], ["O", 0.9316, 0.201, 0.6717], ["O", 0.7683, 0.0542, 0.5831], ["O", 0.1615, 0.2169, 0.5802], ["Ga", 0.2692, 0.1974, 0.4552], ["O", 0.5624, 0.4799, 0.4588], ["O", 0.7302, 0.2518, 0.8706], ["Ga", 0.8675, 0.9807, 0.4707], ["In", 0.7835, 0.6854, 0.2555], ["In", 0.0882, 0.0323, 0.2871], ["O", 0.5159, 0.7538, 0.8078], ["N", 0.6099, 0.3891, 0.0883], ["O", 0.1841, 0.1565, 0.831], ["O", 0.4797, 0.5045, 0.8], ["O", 0.8211, 0.2721, 0.1692], ["O", 0.2095, 0.9363, 0.8753]]}, "run_times": ["r²SCAN and HSE06 on the channel's crystal in our DFT code (8 atoms): 8 s on 16 vCPUs (Intel Xeon).", "melt, quench and vibrations of the glass with PET-MAD, 6 runs (124 atoms): 2,770 to 3,298 s each on 4 vCPUs (AMD EPYC).", "r²SCAN relaxation of the glass in our DFT code, 6 runs (124 atoms): 160 to 546 s each on 16 vCPUs (AMD EPYC, Intel Xeon).", "levels of the glass in our DFT code, once with HSE06 and twice with dielectric-dependent PBE0, 6 runs (124 atoms): 528 to 2,396 s each on 16 vCPUs (AMD EPYC, Intel Xeon).", "melt and quench of the insulator on the channel with PET-MAD, 10 runs (301 atoms): 838 to 1,819 s each on 16 vCPUs (AMD EPYC, Intel Xeon).", "r²SCAN relaxation of the stack in our DFT code, 10 runs (397 atoms): 209 to 415 s each on 16 vCPUs (AMD EPYC, Intel Xeon)."]}